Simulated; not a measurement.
{"formula": "MgIn2F4", "space_group": "C2/c", "property": "elastic stiffness", "method": {"name": "r²SCAN, from the stresses under strains of about 1% with the atoms relaxed, at 0 K", "program": "dft", "known_error": "In our tests of r²SCAN on semiconductors and insulators without moments, the bulk modulus was typically 6% from the measured one (167 crystals), and the shear modulus 4%, mostly too high (57)."}, "notes": ["The constants are the independent ones, in Voigt's notation, with x along a and y in the plane of a and b.", "The first three moduli are a polycrystal's, as Hill's means of Reuss's and Voigt's bounds, and they give the sound speeds and the Debye temperature. The hydrostatic bulk modulus is a single crystal's, in the limit of zero pressure. The minimum conductivity is Cahill's estimate of what vibrations alone would carry in the same solid fully disordered, at high temperature, and isn't the crystal's.", "An elastically stable crystal can still have unstable vibrations.", "The remaining notes are on the crystal's structure and ground state.", "The gap of a halide in r²SCAN is typically 25 to 35% too narrow, by our tests."], "caution": "Some of these results are doubtful; see the notes after them.", "structure": {"cell": {"a": 10.373, "b": 8.504, "c": 5.287, "beta": 93.5}, "sites": [["Mg", "4e", 0, 0.0866, 0.25], ["In", "8f", 0.1584, 0.3557, 0.7373], ["F", "8f", 0.0975, 0.0869, 0.5864], ["F", "8f", 0.1333, 0.2325, 0.1263]], "relaxed_in": "r²SCAN", "starting_structure": "a calculated one from the Alexandria database"}, "values": {"bulk_modulus_GPa": 23.4, "shear_modulus_GPa": 10.9, "young_modulus_GPa": 28.2, "poisson_ratio": 0.3, "elastically_stable": true, "elastic_constants_GPa": {"C11": 65.2, "C12": 7.0, "C13": 5.3, "C22": 43.6, "C23": 16.1, "C33": 62.4, "C44": 24.7, "C55": 13.8, "C66": 1.1, "C15": -6.3, "C25": -4.9, "C35": -10.1, "C46": 0.0}, "density_g_per_cm3": 4.71, "hydrostatic_bulk_modulus_GPa": 21.5, "bulk_modulus_bounds_GPa": [21.5, 25.3], "shear_modulus_bounds_GPa": [4.3, 17.4], "universal_anisotropy_index": 16, "bulk_over_shear_modulus": 2.16, "young_moduli_along_x_y_z_GPa": [61.8, 38.7, 51.3], "linear_compressibilities_along_x_y_z_per_TPa": [14.5, 18.1, 13.9], "longitudinal_sound_speed_km_per_s": 2.84, "transverse_sound_speed_km_per_s": 1.52, "mean_sound_speed_km_per_s": 1.7, "debye_temperature_K": 198, "minimum_lattice_thermal_conductivity_W_per_m_K": 0.5}, "ground_state": {"method": "r²SCAN", "program": "dft", "energy_above_hull_meV_per_atom": 63, "magnetic_order": "none"}, "notes_on_the_results": {"notes": ["The crystal is so anisotropic that its polycrystal's shear modulus, and what follows from that, is only a rough guide.", "Its softest strain costs so little that a small error could make it unstable, so the shear modulus, and all that follows from that, is rough.", "The remaining notes are on the crystal's structure and ground state.", "The crystal's relaxation began in space group P-1 with 14 atoms in the primitive cell, and ended within 0.03 Å of the higher symmetry of space group C2/c."]}, "run_times": {"this_property": ["r²SCAN relaxation in a fixed cell for the elastic constants, 13 runs (14 atoms, 90 k-points): from 8 s (1 step) to 16 s (4 steps) on 16 vCPUs (AMD EPYC), summing to 3.0 min."]}}